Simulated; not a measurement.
{"formula": "La2Co", "space_group": "P-1", "property": "plasma frequency and Fermi velocity", "method": {"name": "r²SCAN", "program": "The DFT code and BoltzTraP2 26.3.1", "known_error": "In our tests on 28 metals, its plasma frequencies missed the measured ones by 13% in the median and were mostly too high, most of all in the magnets Fe and FeSn, at 1.7 and 2.6 times the measured."}, "notes": ["BoltzTraP2 interpolated the bands from 4846 irreducible k-points. The sums over the Fermi surface are at 300 K, without spin–orbit coupling. The plasma frequency is Drude's, unscreened. All electrons are taken to have one mean free path λ, which isn't calculated. Correlations that make electrons heavier are left out.", "These are the figures of the magnetic order that is given, and can change much with that order.", "The remaining notes are on the crystal's structure and ground state.", "r²SCAN puts the magnetic metals Cr, Fe and Co too low in energy beside many of their compounds, so one that has been made can seem unstable, most of all where that element is among its competing phases.", "r²SCAN can give a metal moments that are too large, or that the real one lacks, and can choose the wrong order."], "structure": {"cell": {"a": 4.076, "b": 6.225, "c": 7.19, "alpha": 102.98, "beta": 100.64, "gamma": 92.32}, "sites": [["La", "2i", 0.0501, 0.3017, 0.2119], ["La", "2i", 0.359, 0.1959, 0.6873], ["Co", "2i", 0.2832, 0.6688, 0.5338]], "relaxed_in": "r²SCAN", "starting_structure": "a calculated one from the Alexandria database"}, "values": {"plasma_frequency_eV": 2.27, "rms_fermi_velocity_1e5_m_per_s": 2.98, "resistivity_times_mean_free_path_1e-16_ohm_m2": 30.7, "lowest_plasma_frequency_eV": 1.8, "highest_plasma_frequency_eV": 2.71, "resistivity_times_mean_free_path_along_best_axis_1e-16_ohm_m2": 22.7, "resistivity_times_mean_free_path_along_worst_axis_1e-16_ohm_m2": 44.2, "spin_polarisation_of_current_percent": 29}, "ground_state": {"method": "r²SCAN", "program": "dft", "energy_above_hull_meV_per_atom": 56, "magnetic_order": "ferromagnetic"}, "notes_on_the_results": {"notes": ["The plasma frequency is 2.71 eV at 14° from a, 2.20 at 10° from [101] and 1.80 at 7° from the normal to the ac plane, with a root mean square of 2.27.", "The resistivity times λ is 22.7 × 10⁻¹⁶ Ω m² at 17° from a, 32.0 at 9° from [101] and 44.2 at 8° from the normal to the ac plane, with a harmonic mean of 30.7.", "The mean plasma frequency is 1.82 eV for the majority spin and 1.35 eV for the minority spin, which add in squares. In these sums the two spins have 0.45 and 0.20 states per eV and atom, with root-mean-square velocities of 2.88 and 3.20 × 10⁵ m/s. With one relaxation time, the current's spin polarisation is 29%, in favour of the majority spin.", "The remaining notes are on the crystal's structure and ground state.", "Another structure of this formula, one from Alexandria in space group Pnma, lies 27 meV per atom below the crystal."]}, "run_times": {"this_property": ["r²SCAN single point with band energies, 12 runs (6 atoms, 588 k-points, spin-polarised): from 35 s to 1.8 min (both of those: bands at 320 k-points) on 16 vCPUs, summing to 14 min.", "BoltzTraP2, band interpolation and Boltzmann transport, 3 runs (6 atoms, 10 bands): from 5 s (235 irreducible k-points) to 15 s (1,673 irreducible k-points) on 4 vCPUs (AMD EPYC), summing to 26 s.", "BoltzTraP2, band interpolation and Boltzmann transport (6 atoms, 10 bands, 4,846 irreducible k-points): 52 s on 32 vCPUs (Intel Xeon).", "Together these used 4.3 vCPU-hours."]}}